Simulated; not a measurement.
{"material": "amorphous Be₀.₆Ta₀.₄O₁.₆ on 4H-SiC", "family": "amorphous insulators on GaN and silicon carbide", "design": {"channel": "4H-SiC", "host": "Be", "guest": "Ta", "share": 0.4, "nitrogen": 0}, "what": "one cell of amorphous Be₀.₆Ta₀.₄O₁.₆", "formula": "Be27Ta18O72", "method": "Quenched from the melt with the learned potential PET-MAD, which also gave the vibrations, and relaxed with its cell in r²SCAN (our DFT code). The gap with vibrations is from one snapshot, so its difference from the gap at rest is noisy. A gap is at Γ. It passes over one filled level for every 20 anions, and up to as many empty ones that are spread over fewer than ten atoms. The optical permittivity is from r²SCAN in VASP.", "check_against_measurements": {"summary": "Barriers for holes were compared with 18 photoemission values from three groups, mostly of simple oxides on GaN. A change of insulator within one group's values was 0.63 eV off, against 1.03 eV for predicting no change, but among the metal oxides alone it was hardly better than predicting no change. Barriers for electrons failed the same check (1.6 eV off, no better than no change), and oxynitrides, the interface's own dipole and the other properties are unchecked.", "properties": {"barrier for holes": {"bar": "missed, with an error in a change of 0.63 eV, where 0.5 was allowed and predicting no change gives 1.03", "least_change_taken_as_resolved": "0.65 eV"}}, "failed": {"barrier for electrons": "an error in a change of 1.63 eV, against a bar of 0.50 and 1.60 for predicting no change"}}, "known_limit": "Against 12 measured cases on GaN and SiC, ten of this method's conduction edges were within about 0.8 eV, as often high as low. MgO's was about 3 eV too low, and that of an oxide of Al and Ti 1.5 eV too high. So a change in the barrier for electrons between insulators was no better than predicting none.", "caveats": ["By our own rule, a cell is partly crystallised if its cations' strongest Bragg peak is over half a perfect crystal's. Glassy ones have 0.15 to 0.4 of it, and some lie between.", "The hybrid's gaps of these glasses can miss those of real films by about 2 eV either way. Silica's is 9.9 eV against a measured 8.9 (Afanas'ev and Stesmans, 2000), and MgO's barriers on GaN are 2.3 eV for holes and 0.1 for electrons, against a measured 1.2 and 2.8 (Supardan and colleagues, 2019)."], "quench_ps": 14.4, "partly_crystallised": false, "density_g_cm3": 5.468, "optical_permittivity_zz": 3.364, "gap_ev": {"r2scan": 4.431, "hse06": 5.314, "dielectric_dependent_pbe0": 6.534, "dielectric_dependent_pbe0_with_vibrations": 6.162}, "cations": {"Be": {"anions_around": 3.519, "median_bond_angstrom": 1.585}, "Ta": {"anions_around": 5.556, "median_bond_angstrom": 1.962}}, "largest_force_left_ev_angstrom": 0.026, "structure_from_learned_potential": {"lattice_angstrom": [[11.246, 0.0, 0.0], [0.0, 11.246, 0.0], [0.0, 0.0, 11.246]], "sites_fractional": [["O", 0.6211, 0.145, 0.8425], ["Be", 0.0554, 0.2115, 0.333], ["O", 0.475, 0.672, 0.4234], ["O", 0.7472, 0.5736, 0.0494], ["Be", 0.4773, 0.2954, 0.0183], ["O", 0.2905, 0.7028, 0.1159], ["Be", 0.8963, 0.0824, 0.9446], ["O", 0.1329, 0.8941, 0.1714], ["O", 0.475, 0.824, 0.0674], ["Be", 0.8595, 0.1374, 0.4627], ["O", 0.2126, 0.3965, 0.5006], ["O", 0.82, 0.0749, 0.5829], ["O", 0.0059, 0.1882, 0.4666], ["O", 0.6311, 0.1537, 0.25], ["O", 0.6674, 0.9255, 0.1773], ["O", 0.413, 0.6293, 0.9184], ["O", 0.1997, 0.5312, 0.2784], ["O", 0.806, 0.2703, 0.4629], ["Be", 0.5893, 0.1749, 0.7122], ["Be", 0.1427, 0.003, 0.2546], ["O", 0.4435, 0.1678, 0.989], ["O", 0.8569, 0.1938, 0.8488], ["O", 0.6559, 0.9155, 0.6704], ["O", 0.442, 0.3242, 0.4728], ["O", 0.1092, 0.145, 0.6803], ["Be", 0.7329, 0.1668, 0.9094], ["Ta", 0.6336, 0.6563, 0.3922], ["O", 0.4606, 0.7954, 0.7293], ["Be", 0.7324, 0.641, 0.1683], ["Be", 0.0471, 0.5394, 0.1746], ["O", 0.9379, 0.4913, 0.8994], ["Ta", 0.9963, 0.2419, 0.7735], ["O", 0.4779, 0.4838, 0.6715], ["Be", 0.07, 0.4599, 0.9423], ["Ta", 0.9858, 0.8103, 0.1288], ["O", 0.7536, 0.5588, 0.2977], ["O", 0.0651, 0.1096, 0.244], ["Be", 0.3984, 0.7808, 0.3948], ["O", 0.2933, 0.9807, 0.7042], ["Ta", 0.1052, 0.4807, 0.4147], ["O", 0.8444, 0.2798, 0.2271], ["O", 0.4651, 0.8757, 0.2844], ["O", 0.1042, 0.6189, 0.5117], ["Ta", 0.8167, 0.3898, 0.3366], ["O", 0.8809, 0.9699, 0.8554], ["Ta", 0.5088, 0.2686, 0.2958], ["O", 0.3317, 0.3096, 0.2924], ["Be", 0.3165, 0.1237, 0.0155], ["O", 0.3641, 0.8787, 0.4984], ["Be", 0.3299, 0.5977, 0.0297], ["Be", 0.307, 0.9616, 0.8522], ["O", 0.0854, 0.4448, 0.083], ["O", 0.4498, 0.9664, 0.8705], ["O", 0.0725, 0.7468, 0.7101], ["O", 0.9148, 0.9707, 0.1468], ["Ta", 0.3256, 0.8648, 0.1709], ["Be", 0.0075, 0.077, 0.1257], ["O", 0.4822, 0.3863, 0.9177], ["O", 0.0091, 0.7859, 0.9666], ["O", 0.6601, 0.8661, 0.8986], ["O", 0.0781, 0.6776, 0.179], ["O", 0.865, 0.8422, 0.6122], ["Be", 0.236, 0.8769, 0.4226], ["Ta", 0.5208, 0.5145, 0.8312], ["O", 0.5139, 0.3269, 0.1457], ["O", 0.9571, 0.516, 0.2734], ["O", 0.438, 0.112, 0.3457], ["Ta", 0.1307, 0.7308, 0.8616], ["O", 0.9465, 0.4257, 0.4591], ["O", 0.0218, 0.1167, 0.9977], ["Be", 0.8868, 0.6363, 0.3004], ["Be", 0.217, 0.0862, 0.7474], ["Be", 0.3084, 0.0962, 0.3837], ["O", 0.8531, 0.725, 0.1849], ["O", 0.3158, 0.0037, 0.0898], ["O", 0.5743, 0.9767, 0.4777], ["O", 0.4898, 0.0995, 0.6592], ["O", 0.2272, 0.2301, 0.068], ["O", 0.1104, 0.8771, 0.4845], ["Be", 0.2999, 0.3025, 0.4453], ["Ta", 0.7921, 0.5643, 0.8945], ["Be", 0.5004, 0.991, 0.3628], ["Ta", 0.7537, 0.057, 0.196], ["O", 0.7749, 0.1104, 0.0298], ["O", 0.0965, 0.3143, 0.8828], ["O", 0.9262, 0.7168, 0.4065], ["Ta", 0.4499, 0.9408, 0.6377], ["O", 0.8383, 0.7098, 0.8156], ["O", 0.633, 0.2863, 0.6433], ["O", 0.1606, 0.5759, 0.902], ["O", 0.2596, 0.8306, 0.8877], ["O", 0.2697, 0.7662, 0.3274], ["O", 0.6301, 0.3711, 0.3668], ["O", 0.6636, 0.5388, 0.5165], ["Be", 0.925, 0.3089, 0.5282], ["Be", 0.2147, 0.6658, 0.2348], ["Be", 0.5094, 0.0887, 0.9026], ["Ta", 0.7837, 0.8645, 0.7824], ["O", 0.1036, 0.3322, 0.2976], ["O", 0.9482, 0.3407, 0.6617], ["O", 0.3234, 0.4722, 0.0841], ["O", 0.2327, 0.0945, 0.8848], ["O", 0.71, 0.7905, 0.438], ["O", 0.2423, 0.1722, 0.4724], ["O", 0.8083, 0.0336, 0.368], ["Be", 0.1232, 0.1624, 0.5378], ["Be", 0.5679, 0.8262, 0.1823], ["O", 0.6161, 0.6587, 0.8625], ["O", 0.253, 0.9847, 0.3279], ["Be", 0.1385, 0.1888, 0.9641], ["Ta", 0.0117, 0.7616, 0.539], ["Ta", 0.5681, 0.4001, 0.5518], ["Ta", 0.7391, 0.9464, 0.5171], ["Ta", 0.5042, 0.7934, 0.8972], ["Ta", 0.2243, 0.3702, 0.1655], ["O", 0.6155, 0.7002, 0.2208], ["O", 0.6868, 0.4571, 0.82]]}, "structure_after_r2scan": {"lattice_angstrom": [[11.376, -0.101, 0.048], [-0.101, 11.161, -0.257], [0.048, -0.257, 11.134]], "sites_fractional": [["O", 0.6188, 0.1485, 0.8487], ["Be", 0.0578, 0.2161, 0.334], ["O", 0.4743, 0.6747, 0.4237], ["O", 0.7424, 0.5708, 0.0463], ["Be", 0.4748, 0.2982, 0.0171], ["O", 0.2878, 0.7021, 0.1115], ["Be", 0.8957, 0.0815, 0.9479], ["O", 0.1325, 0.8905, 0.173], ["O", 0.4752, 0.8244, 0.0674], ["Be", 0.8588, 0.1466, 0.467], ["O", 0.2192, 0.4084, 0.501], ["O", 0.8286, 0.0856, 0.589], ["O", 0.0085, 0.1972, 0.4678], ["O", 0.6281, 0.1542, 0.2387], ["O", 0.6692, 0.9205, 0.1786], ["O", 0.4134, 0.6265, 0.9142], ["O", 0.2063, 0.5344, 0.2784], ["O", 0.8108, 0.2817, 0.4708], ["Be", 0.5851, 0.1783, 0.7189], ["Be", 0.1467, 0.0034, 0.2557], ["O", 0.4362, 0.1685, 0.9905], ["O", 0.8555, 0.1888, 0.8518], ["O", 0.6632, 0.9245, 0.6761], ["O", 0.4444, 0.3316, 0.466], ["O", 0.1087, 0.1356, 0.676], ["Be", 0.7329, 0.1623, 0.9132], ["Ta", 0.6315, 0.6576, 0.3941], ["O", 0.4692, 0.7907, 0.7231], ["Be", 0.7306, 0.6378, 0.1692], ["Be", 0.0374, 0.5362, 0.1678], ["O", 0.9344, 0.4867, 0.9009], ["Ta", 0.9906, 0.2324, 0.7665], ["O", 0.4793, 0.4805, 0.667], ["Be", 0.0672, 0.4542, 0.9376], ["Ta", 0.9854, 0.8068, 0.1329], ["O", 0.7517, 0.5571, 0.2978], ["O", 0.0705, 0.1089, 0.2467], ["Be", 0.3982, 0.781, 0.393], ["O", 0.2889, 0.9702, 0.7043], ["Ta", 0.1132, 0.4871, 0.416], ["O", 0.8492, 0.272, 0.2335], ["O", 0.4662, 0.8757, 0.2862], ["O", 0.1124, 0.6342, 0.5075], ["Ta", 0.8228, 0.3927, 0.3391], ["O", 0.8851, 0.9638, 0.86], ["Ta", 0.5091, 0.2691, 0.2912], ["O", 0.3312, 0.3075, 0.2871], ["Be", 0.3106, 0.1217, 0.0161], ["O", 0.3643, 0.8837, 0.4976], ["Be", 0.3353, 0.5961, 0.0277], ["Be", 0.3027, 0.9556, 0.8523], ["O", 0.0877, 0.4419, 0.0793], ["O", 0.4465, 0.9639, 0.8665], ["O", 0.0645, 0.7501, 0.7103], ["O", 0.9145, 0.9678, 0.1516], ["Ta", 0.3278, 0.8662, 0.1708], ["Be", 0.0076, 0.0737, 0.1298], ["O", 0.4796, 0.3812, 0.912], ["O", 0.0048, 0.7769, 0.9688], ["O", 0.6595, 0.8672, 0.8987], ["O", 0.0762, 0.673, 0.1793], ["O", 0.867, 0.8513, 0.613], ["Be", 0.2378, 0.8811, 0.4226], ["Ta", 0.5218, 0.5087, 0.8284], ["O", 0.517, 0.3342, 0.1446], ["O", 0.9518, 0.5137, 0.2698], ["O", 0.4425, 0.1128, 0.3497], ["Ta", 0.1259, 0.7245, 0.8591], ["O", 0.9538, 0.4363, 0.4627], ["O", 0.0187, 0.1144, 0.0031], ["Be", 0.8841, 0.6361, 0.3006], ["Be", 0.2107, 0.0757, 0.7463], ["Be", 0.3127, 0.101, 0.3844], ["O", 0.8526, 0.721, 0.1877], ["O", 0.3132, 0.002, 0.0892], ["O", 0.5769, 0.9812, 0.4846], ["O", 0.4816, 0.1014, 0.6709], ["O", 0.2223, 0.2285, 0.066], ["O", 0.1121, 0.8894, 0.484], ["Be", 0.3024, 0.31, 0.4427], ["Ta", 0.7917, 0.5597, 0.891], ["Be", 0.5015, 0.992, 0.3709], ["Ta", 0.7533, 0.0561, 0.1971], ["O", 0.7755, 0.1053, 0.031], ["O", 0.0904, 0.304, 0.8798], ["O", 0.9277, 0.7189, 0.4076], ["Ta", 0.4472, 0.9404, 0.6436], ["O", 0.835, 0.7031, 0.8089], ["O", 0.6293, 0.2802, 0.6398], ["O", 0.1527, 0.5681, 0.8898], ["O", 0.2547, 0.8251, 0.8864], ["O", 0.2702, 0.7681, 0.3261], ["O", 0.6368, 0.3649, 0.3667], ["O", 0.665, 0.5432, 0.5179], ["Be", 0.9324, 0.32, 0.5303], ["Be", 0.2117, 0.6671, 0.2313], ["Be", 0.5049, 0.0898, 0.9025], ["Ta", 0.7859, 0.8605, 0.7826], ["O", 0.1041, 0.3372, 0.2969], ["O", 0.9519, 0.3445, 0.6678], ["O", 0.3253, 0.4703, 0.0785], ["O", 0.2271, 0.0867, 0.8848], ["O", 0.7109, 0.7941, 0.4412], ["O", 0.243, 0.1799, 0.4717], ["O", 0.8032, 0.0428, 0.3713], ["Be", 0.124, 0.1633, 0.5357], ["Be", 0.5672, 0.8232, 0.1845], ["O", 0.6164, 0.6558, 0.8629], ["O", 0.2572, 0.9867, 0.3266], ["Be", 0.1336, 0.1836, 0.9632], ["Ta", 0.0147, 0.772, 0.5387], ["Ta", 0.5764, 0.3971, 0.5485], ["Ta", 0.7409, 0.9544, 0.5233], ["Ta", 0.5071, 0.7913, 0.8938], ["Ta", 0.2257, 0.3734, 0.1642], ["O", 0.6147, 0.6977, 0.2218], ["O", 0.6857, 0.4515, 0.813]]}, "run_times": ["r²SCAN and HSE06 on the channel's crystal in our DFT code (8 atoms): 8 s on 16 vCPUs (Intel Xeon).", "melt, quench and vibrations of the glass with PET-MAD, 6 runs (117 atoms): 2,863 to 4,003 s each on 4 vCPUs (AMD EPYC).", "r²SCAN relaxation of the glass in our DFT code, 6 runs (117 atoms): 340 to 501 s each on 16 vCPUs (AMD EPYC, Intel Xeon).", "levels of the glass in our DFT code, once with HSE06 and twice with dielectric-dependent PBE0, 6 runs (117 atoms): 192 to 860 s each on 16 vCPUs (AMD EPYC, Intel Xeon).", "melt and quench of the insulator on the channel with PET-MAD, 10 runs (284 atoms): 579 to 1,883 s each on 16 vCPUs (AMD EPYC, Intel Xeon).", "r²SCAN relaxation of the stack in our DFT code, 10 runs (380 atoms): 166 to 688 s each on 16 vCPUs (Intel Xeon)."]}